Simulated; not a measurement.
{"formula": "La2NiIn", "space_group": "P4/mmm", "property": "plasma frequency and Fermi velocity", "method": {"name": "r²SCAN", "program": "The DFT code and BoltzTraP2 26.3.1", "known_error": "In our tests on 28 metals, its plasma frequencies missed the measured ones by 13% in the median and were mostly too high, most of all in the magnets Fe and FeSn, at 1.7 and 2.6 times the measured."}, "notes": ["BoltzTraP2 interpolated the bands from 455 irreducible k-points. The sums over the Fermi surface are at 300 K, without spin–orbit coupling. The plasma frequency is Drude's, unscreened. All electrons are taken to have one mean free path λ, which isn't calculated. Correlations that make electrons heavier are left out."], "structure": {"cell": {"a": 3.608, "c": 8.081}, "sites": [["La", "2g", 0, 0, 0.2078], ["Ni", "1c", 0.5, 0.5, 0], ["In", "1d", 0.5, 0.5, 0.5]], "relaxed_in": "r²SCAN", "starting_structure": "a calculated one from the Alexandria database"}, "values": {"plasma_frequency_eV": 4.45, "rms_fermi_velocity_1e5_m_per_s": 5.41, "resistivity_times_mean_free_path_1e-16_ohm_m2": 14.3, "lowest_plasma_frequency_eV": 4.25, "highest_plasma_frequency_eV": 4.54, "resistivity_times_mean_free_path_along_best_axis_1e-16_ohm_m2": 13.0, "resistivity_times_mean_free_path_along_worst_axis_1e-16_ohm_m2": 17.8}, "ground_state": {"method": "r²SCAN", "program": "dft", "energy_above_hull_meV_per_atom": 85, "magnetic_order": "none"}, "notes_on_the_results": {"notes": ["The plasma frequency is 4.54 eV in the ab plane and 4.25 along c, with a root mean square of 4.45. On their own k-mesh, these sums have 0.68 states per eV and atom at the Fermi level.", "The resistivity times λ is 13.0 × 10⁻¹⁶ Ω m² in the ab plane and 17.8 along c, with a harmonic mean of 14.3."]}, "run_times": {"this_property": ["r²SCAN single point with band energies, 5 runs (4 atoms, 432 k-points): from 7 s (bands at 75 k-points) to 33 s (bands at 320 k-points) on 4 vCPUs (AMD EPYC), summing to 72 s.", "BoltzTraP2, band interpolation and Boltzmann transport, 3 runs (4 atoms, 5 bands): from 5 s (75 irreducible k-points) to 8 s (455 irreducible k-points) on 4 vCPUs (AMD EPYC), summing to 18 s.", "Together these used 6.0 vCPU-minutes."]}}